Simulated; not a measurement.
{"series": "Groups on a site of Sb, in monolayer antimonene", "what_changes": "what is put in", "about": "These values are gathered from the members' own records, and the series may have further members that aren't given here. A pair of members is compared in the methods that have both. The methods disagree on it if two put it in opposite orders, each by more than any stated margin, and it's otherwise too close to tell if one is within that margin. Signs are counted likewise. A percentage is null where the mean size is within the margin. Agreement between methods doesn't show that they're right.", "quantities": [{"quantity": "the neutral defect's formation energy, with every element from its own phase, in eV", "methods_and_checks": ["Plane-wave DFT, of single defects or pairs in free-standing monolayers, in cells of 72 to 252 sites at Γ, with no spin–orbit coupling. Each charge's lowest shape and spin was searched for, and charged cells are corrected to a lone defect. HSE06, r²SCAN+rVV10 and rev-vdW-DF2 are relaxed on their own lattices. The screened hybrid, whose exact exchange follows the sheet's screening, is a single point on HSE06's structure. X_Y is X on a site of Y, v a vacancy, ad an adatom and i an interstitial. The levels missed their lab check, by about 15% of the gap against 12 that were measured on substrates, and ordered those no better than chance. HSE06's type of doping was right in 24 of 26 cases. No formation energy was checked against a measurement."], "members": [{"member": "CH_Sb", "HSE06": 1.74, "r²SCAN+rVV10": 1.6, "rev-vdW-DF2": 1.59}, {"member": "NH_Sb", "HSE06": 1.54, "r²SCAN+rVV10": 1.23, "rev-vdW-DF2": 1.13}, {"member": "OH_Sb", "note": "The defect overlaps its images, so this value depends on the cell's size. In r²SCAN+rVV10 it moves by +0.20 eV from Γ to the zone's boundary.", "HSE06": -0.82, "r²SCAN+rVV10": -1.11, "rev-vdW-DF2": -1.23}, {"member": "O₂_Sb", "note": "The defect overlaps its images, so this value depends on the cell's size. In r²SCAN+rVV10 it moves by +0.15 eV from Γ to the zone's boundary. At the charge 0, r²SCAN+rVV10 has another shape or spin than HSE06, and rev-vdW-DF2 starts from that. The defect bends or strains the whole cell, so its energies depend on the cell's size, and a substrate would change them.", "HSE06": -2.07, "r²SCAN+rVV10": -2.62, "rev-vdW-DF2": -2.67}, {"member": "SH_Sb", "note": "The defect bends or strains the whole cell, so its energies depend on the cell's size, and a substrate would change them.", "HSE06": 0.21, "r²SCAN+rVV10": 0.15, "rev-vdW-DF2": 0.14}], "agreement": {"margin": 0.1, "all methods": {"on_each_member's_sign": {"agree": 5, "disagree": 0}, "on_each_pair's_order": {"agree": 10, "disagree": 0}}, "r²SCAN+rVV10 against HSE06": {"on_each_member's_sign": {"agree": 5, "disagree": 0}, "on_each_pair's_order": {"agree": 10, "disagree": 0}, "mean_difference": -0.27, "mean_absolute_difference_as_percent_of_the_mean_size": 21.2, "mean_absolute_difference_in_changes_between_members_as_percent_of_their_mean_size": 11.5}, "rev-vdW-DF2 against HSE06": {"on_each_member's_sign": {"agree": 5, "disagree": 0}, "on_each_pair's_order": {"agree": 10, "disagree": 0}, "mean_difference": -0.328, "mean_absolute_difference_as_percent_of_the_mean_size": 25.7, "mean_absolute_difference_in_changes_between_members_as_percent_of_their_mean_size": 13.2}}}, {"quantity": "the (+1/0) level, in eV above the middle of each method's own gap", "methods_and_checks": ["Plane-wave DFT, of single defects or pairs in free-standing monolayers, in cells of 72 to 252 sites at Γ, with no spin–orbit coupling. Each charge's lowest shape and spin was searched for, and charged cells are corrected to a lone defect. HSE06, r²SCAN+rVV10 and rev-vdW-DF2 are relaxed on their own lattices. The screened hybrid, whose exact exchange follows the sheet's screening, is a single point on HSE06's structure. X_Y is X on a site of Y, v a vacancy, ad an adatom and i an interstitial. The levels missed their lab check, by about 15% of the gap against 12 that were measured on substrates, and ordered those no better than chance. HSE06's type of doping was right in 24 of 26 cases. No formation energy was checked against a measurement."], "members": [{"member": "CH_Sb", "note": "No such level was found in or near the gap."}, {"member": "NH_Sb", "note": "HSE06's gap is 1.80 eV.", "HSE06": -0.37, "screened hybrid": -0.44, "r²SCAN+rVV10": -0.4, "rev-vdW-DF2": -0.4}, {"member": "OH_Sb", "note": "HSE06's gap is 1.80 eV.", "HSE06": -1.01, "screened hybrid": -1.01, "r²SCAN+rVV10": -1.03, "rev-vdW-DF2": -0.94}, {"member": "O₂_Sb", "note": "HSE06's gap is 1.80 eV. The defect overlaps its images, so this value depends on the cell's size. In r²SCAN+rVV10 it moves by -0.14 eV from Γ to the zone's boundary. At the charge 0, r²SCAN+rVV10 has another shape or spin than HSE06, and rev-vdW-DF2 starts from that.", "HSE06": -0.93, "screened hybrid": -1.02, "r²SCAN+rVV10": -0.9, "rev-vdW-DF2": -0.7}, {"member": "SH_Sb", "note": "HSE06's gap is 1.80 eV. In HSE06 at the charge 0 the group has parted, so this level includes breaking its bond. At the charge +1 the carrier is lower when spread over the cell in HSE06, where a higher state that holds it is counted.", "HSE06": -1.39, "screened hybrid": -1.41, "r²SCAN+rVV10": -1.39, "rev-vdW-DF2": -1.3}], "agreement": {"margin": 0.1, "all methods": {"on_each_member's_sign": {"agree": 4, "disagree": 0}, "on_each_pair's_order": {"agree": 5, "disagree": 0, "too_close_to_tell": 1}}, "screened hybrid against HSE06": {"on_each_member's_sign": {"agree": 4, "disagree": 0}, "on_each_pair's_order": {"agree": 5, "disagree": 0, "too_close_to_tell": 1}, "mean_difference": -0.045, "mean_absolute_difference_as_percent_of_the_mean_size": 4.9, "mean_absolute_difference_in_changes_between_members_as_percent_of_their_mean_size": 10.2}, "r²SCAN+rVV10 against HSE06": {"on_each_member's_sign": {"agree": 4, "disagree": 0}, "on_each_pair's_order": {"agree": 5, "disagree": 0, "too_close_to_tell": 1}, "mean_difference": -0.005, "mean_absolute_difference_as_percent_of_the_mean_size": 2.2, "mean_absolute_difference_in_changes_between_members_as_percent_of_their_mean_size": 6.4}, "rev-vdW-DF2 against HSE06": {"on_each_member's_sign": {"agree": 4, "disagree": 0}, "on_each_pair's_order": {"agree": 5, "disagree": 0, "too_close_to_tell": 1}, "mean_difference": 0.09, "mean_absolute_difference_as_percent_of_the_mean_size": 11.4, "mean_absolute_difference_in_changes_between_members_as_percent_of_their_mean_size": 25.5}}}, {"quantity": "the (0/-1) level, in eV above the middle of each method's own gap", "methods_and_checks": ["Plane-wave DFT, of single defects or pairs in free-standing monolayers, in cells of 72 to 252 sites at Γ, with no spin–orbit coupling. Each charge's lowest shape and spin was searched for, and charged cells are corrected to a lone defect. HSE06, r²SCAN+rVV10 and rev-vdW-DF2 are relaxed on their own lattices. The screened hybrid, whose exact exchange follows the sheet's screening, is a single point on HSE06's structure. X_Y is X on a site of Y, v a vacancy, ad an adatom and i an interstitial. The levels missed their lab check, by about 15% of the gap against 12 that were measured on substrates, and ordered those no better than chance. HSE06's type of doping was right in 24 of 26 cases. No formation energy was checked against a measurement."], "members": [{"member": "CH_Sb", "note": "No such level was found in or near the gap."}, {"member": "NH_Sb", "note": "HSE06's gap is 1.80 eV.", "HSE06": 0.53, "screened hybrid": 0.55, "r²SCAN+rVV10": 0.49, "rev-vdW-DF2": 0.52}, {"member": "OH_Sb", "note": "HSE06's gap is 1.80 eV.", "HSE06": 0.55, "screened hybrid": 0.5, "r²SCAN+rVV10": 0.52, "rev-vdW-DF2": 0.58}, {"member": "O₂_Sb", "note": "HSE06's gap is 1.80 eV. At the charge 0, r²SCAN+rVV10 has another shape or spin than HSE06, and rev-vdW-DF2 starts from that.", "HSE06": 0.49, "screened hybrid": 0.49, "r²SCAN+rVV10": 0.41, "rev-vdW-DF2": 0.31}, {"member": "SH_Sb", "note": "HSE06's gap is 1.80 eV. In HSE06 at the charge 0 the group has parted, so this level includes breaking its bond. At the charge -1 the carrier is lower when spread over the cell in HSE06 and r²SCAN+rVV10, where a higher state that holds it is counted.", "HSE06": 1.18, "screened hybrid": 1.16, "r²SCAN+rVV10": 1.1, "rev-vdW-DF2": 1.06}], "agreement": {"margin": 0.1, "all methods": {"on_each_member's_sign": {"agree": 4, "disagree": 0}, "on_each_pair's_order": {"agree": 3, "disagree": 0, "too_close_to_tell": 3}}, "screened hybrid against HSE06": {"on_each_member's_sign": {"agree": 4, "disagree": 0}, "on_each_pair's_order": {"agree": 3, "disagree": 0, "too_close_to_tell": 3}, "mean_difference": -0.0125, "mean_absolute_difference_as_percent_of_the_mean_size": 3.3, "mean_absolute_difference_in_changes_between_members_as_percent_of_their_mean_size": 11.0}, "r²SCAN+rVV10 against HSE06": {"on_each_member's_sign": {"agree": 4, "disagree": 0}, "on_each_pair's_order": {"agree": 3, "disagree": 0, "too_close_to_tell": 3}, "mean_difference": -0.0575, "mean_absolute_difference_as_percent_of_the_mean_size": 8.4, "mean_absolute_difference_in_changes_between_members_as_percent_of_their_mean_size": 9.1}, "rev-vdW-DF2 against HSE06": {"on_each_member's_sign": {"agree": 4, "disagree": 0}, "on_each_pair's_order": {"agree": 3, "disagree": 0, "too_close_to_tell": 3}, "mean_difference": -0.07, "mean_absolute_difference_as_percent_of_the_mean_size": 12.4, "mean_absolute_difference_in_changes_between_members_as_percent_of_their_mean_size": 35.4}}}]}